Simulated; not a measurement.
{"formula": "Ni6Pt", "space_group": "C2/m", "property": "relaxed structure and formation energy", "method": {"name": "r²SCAN", "program": "dft", "known_error": "On magnetic metals in our tests, it missed measured formation enthalpies by 0.08 eV per atom and volumes by 2% on average. Its competing phases and elements may have used one too. Put on one zero, their energies agreed within 0.13 meV per atom in nine of ten, but about one magnetic run in fifty ended in another state."}, "notes": ["A learned potential took the relaxation's first steps, and DFT finished it. No distortion of lower symmetry was looked for, except any that an order of spins or orbitals brings, so the crystal may be unstable against one.", "The values with spin–orbit coupling rest on a further run, with no atom moved and the spins started along c. All the others leave it out.", "The hull is built from a list of measured and predicted phases of these elements, in the same method. Most of those were relaxed by a learned potential and then loosely by DFT, which in a few left the potential's cell as it was.", "In our tests the cohesive energies of 22 transition metals missed by 0.4 eV per atom on average, and a compound carries its elements' errors in proportion.", "The states at the Fermi level are averaged over about 0.1 eV.", "A label such as Ni1 counts that element's sites, in the structure's order.", "The formation energy is relative to ferromagnetic fcc Ni and fcc Pt.", "Our list of phases has no other structure of this formula, so none was compared.", "r²SCAN can give a metal moments that are too large, or that the real one lacks, and can choose the wrong order."], "structure": {"cell": {"a": 10.814, "b": 2.571, "c": 6.142, "beta": 111.22}, "sites": [["Ni", "4i", 0.1457, 0, 0.4353], ["Ni", "4i", 0.2795, 0, 0.8517], ["Ni", "4i", 0.4271, 0, 0.2952], ["Pt", "2a", 0, 0, 0]], "relaxed_in": "r²SCAN", "before_relaxation": {"source": "a calculated one from the Alexandria database", "space_group": "C2/m", "cell": {"a": 10.954, "b": 2.586, "c": 6.212, "beta": 111.39}, "sites": [["Ni", "4i", 0.1457, 0, 0.4334], ["Ni", "4i", 0.2796, 0, 0.8526], ["Ni", "4i", 0.4276, 0, 0.2952], ["Pt", "2a", 0, 0, 0]]}}, "values": {"formation_energy_eV_per_atom": -0.02, "energy_above_hull_meV_per_atom": 31, "cohesive_energy_eV_per_atom": 4.82, "band_gap_eV": 0.0, "states_at_fermi_level_per_eV_per_atom": 1.23, "unenhanced_sommerfeld_coefficient_mJ_per_K2_per_mol_of_atoms": 2.89, "density_g_per_cm3": 11.42, "volume_Å3_per_atom": 11.37, "magnetic_order": "ferromagnetic", "kind_of_order_is_decided_in_this_method": true, "net_moment_μB_per_formula_unit": 4.89, "formation_energy_with_spin_orbit_eV_per_atom": -0.02, "band_gap_with_spin_orbit_eV": 0.0, "states_at_fermi_level_with_spin_orbit_per_eV_per_atom": 1.24, "dimensions_of_bonding": 3, "is_polar": false, "nearest_neighbours_Å": {"Ni–Ni": 2.44, "Ni–Pt": 2.57}, "neighbours": {"Ni1": "11 Ni at 2.44 to 2.57 Å and 1 Pt at 2.57 Å [cuboctahedron]", "Ni2": "10 Ni at 2.44 to 2.61 Å and 2 Pt at 2.57 Å [cuboctahedron]", "Ni3": "10 Ni at 2.44 to 2.61 Å and 2 Pt at 2.57 Å [cuboctahedron]", "Pt": "10 Ni at 2.57 Å and 2 Pt at 2.57 Å [cuboctahedron]"}, "lowest_mixture_of_other_formulas": [{"formula": "Ni3Pt", "space_group": "Pm-3m", "share_of_atoms": 0.571, "formation_energy_eV_per_atom": -0.09, "structure_is_from": "the Materials Project"}, {"formula": "Ni", "share_of_atoms": 0.429}], "energy_above_that_mixture_meV_per_atom": 31}, "notes_on_the_results": {"notes": ["The relaxed crystal is itself among the listed phases, one from Alexandria."]}, "run_times": {"relaxation_and_ground_state": ["The learned potential PET-OMat, first guess at the structure, which DFT may not use (7 atoms): 11 s on 4 vCPUs (Intel Xeon).", "r²SCAN single point, 5 runs (7 atoms): from 11 s (525 k-points, light settings) to 34 s (525 k-points, spin-polarised, light settings) on 4 vCPUs, summing to 1.8 min.", "r²SCAN single point, 15 runs (spin-polarised): from 10 s (14 atoms, 270 k-points, light settings) to 76 s (28 atoms, 160 k-points, light settings) on 16 vCPUs, summing to 5.2 min.", "r²SCAN relaxation, 3 runs (spin-polarised): from 14 s (7 atoms, 480 k-points, 5 steps) to 31 s (14 atoms, 270 k-points, 5 steps) on 16 vCPUs (AMD EPYC), summing to 70 s.", "r²SCAN single point, with its SCF unconverged, 7 runs (7 atoms, 525 k-points, spin-polarised, light settings): 3.2 to 6.6 min each on 4 vCPUs, summing to 31 min.", "r²SCAN single point, with its SCF unconverged (14 atoms, 384 k-points, spin-polarised, light settings): 3.6 min on 16 vCPUs (AMD EPYC).", "r²SCAN single point, 16 runs (spin-polarised, light settings): from 59 s (7 atoms, 525 k-points) to 23 min (14 atoms, 320 k-points) on 16 vCPUs (AMD EPYC), summing to 99 min.", "r²SCAN single point, 2 runs (7 atoms, 525 k-points, spin-polarised, light settings): 79 s to 2.9 min each on 4 vCPUs (AMD EPYC).", "r²SCAN single point, 7 runs (14 atoms, spin-polarised, light settings): from 2.3 min (300 k-points) to 3.8 min (384 k-points) on 32 vCPUs (AMD EPYC), summing to 21 min.", "r²SCAN single point with band energies, 2 runs (7 atoms, 1,120 k-points, bands at 367 k-points, spin-polarised): 28 s each on 16 vCPUs (AMD EPYC).", "r²SCAN single point with density of states (7 atoms, 240 k-points, 1,920-point k-mesh for the density of states, spin-polarised): 14 s on 16 vCPUs (AMD EPYC).", "r²SCAN+SOC single point with density of states (7 atoms, 240 k-points, 1,920-point k-mesh for the density of states): 2.8 min on 16 vCPUs (AMD EPYC).", "Together these used 44 vCPU-hours."]}}